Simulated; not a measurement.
{"formula": "SrSiO3", "space_group": "P2_1/c", "property": "point defect", "of": {"defect": "Al on Si's site", "site": ["Si", "4e", 0.1586, 0.0881, 0.4081]}, "method": {"name": "r²SCAN supercell at one k-point, searched from several starting structures in PBEsol, corrected for its size, and set against HSE06's band edges", "program": "VASP 6.6.1, with our DFT code for the band edges and the permittivity, and pydefect 0.10.1 for the correction", "known_error": "Twenty-four acceptors' levels were 0.26 eV from measured ones on average, and mostly too deep; formation energies were 0.5 eV off for Schottky and Frenkel pairs, nearly all in halides, and a like calculation of neutral oxygen vacancies was 0.8 eV off."}, "notes": ["The remaining notes are on the crystal's structure and ground state.", "The measured crystal that matches it was made under high pressure, and may be only metastable at normal pressure.", "A real form can lie above another if it is made at high pressure or temperature. DFT can also misrank two forms, as r²SCAN puts rutile above anatase, and hcp Co above bcc.", "The gap in r²SCAN is typically 20 to 30% too narrow, by our tests."], "caution": "The crystal's structure or ground state is in some doubt; see the notes after the results.", "values": {"host_band_gap_eV": 6.51, "stable_charges": [1, 0, -1], "transition_levels": [{"charges": "+1/0", "above_valence_band_eV": 1.01, "below_conduction_band_eV": 5.5}, {"charges": "0/-1", "above_valence_band_eV": 1.26, "below_conduction_band_eV": 5.25}], "formation_energy_with_fermi_level_at_valence_band_top_eV": {"+1": 1.16, "0": 2.17, "-1": 3.43}, "formation_energy_with_fermi_level_in_mid_gap_eV": 0.17, "growth_for_these_energies": {"favours_the_defect": "most", "chemical_potentials_from_elements_at_0_K_eV": {"Al": -6.79, "Si": -7.17}, "in_equilibrium_with": ["O₂ gas at 1000 K and 1 bar", "solid Sr₂SiO₄ from the Materials Project", "solid Sr₂Al₂SiO₇ from the Materials Project"]}, "unpaired_electrons": {"+1": 0, "0": 1, "-1": 0}, "capture_of_a_carrier": {"charge_before": 0, "captures": "electron", "zero_phonon_line_eV": 5.25, "relaxation_energy_eV": 1.05, "mean_phonon_energy_meV": 57, "huang_rhys_factor": 18.4, "classical_barrier_to_nonradiative_capture_eV": 4.19, "emission_peak_if_radiative_eV": 4.2, "emission_width_at_300_K_eV": 0.64}}, "structure": {"cell": {"a": 7.476, "b": 6.079, "c": 13.487, "beta": 117}, "sites": [["Sr", "4e", 0.2151, 0.0994, 0.1256], ["Sr", "4e", 0.2565, 0.5907, 0.3404], ["Si", "4e", 0.1586, 0.0881, 0.4081], ["Si", "4e", 0.4505, 0.6498, 0.1183], ["O", "4e", 0.0122, 0.6163, 0.8529], ["O", "4e", 0.0564, 0.176, 0.8997], ["O", "4e", 0.3072, 0.0898, 0.3441], ["O", "4e", 0.318, 0.0596, 0.5422], ["O", "4e", 0.3979, 0.629, 0.5471], ["O", "4e", 0.4333, 0.6737, 0.2312]], "relaxed_in": "r²SCAN", "starting_structure": "a measured one from the Crystallography Open Database"}, "ground_state": {"method": "r²SCAN", "program": "our DFT code", "energy_above_hull_meV_per_atom": 26, "magnetic_order": "none"}, "notes_on_the_results": {"notes": ["Charges from +3 to −1 were calculated, in a supercell of 80 atoms whose images lie 9.6 Å apart. There, at one mean-value k-point, away from Γ, VASP relaxed 17 defect structures with PBEsol, and then, with r²SCAN, the best at each charge that the defect held. A relaxation stops, often at its first step in the second functional, once it is predicted to gain under 4 meV more in the first or 8 meV in the second, and that gain is counted. One that runs out of steps may have up to 50 meV left. The size correction (after Kumagai and Oba) uses a static permittivity of 7.5 to 10.2 by axis. Of two sites it is on the one that is lowest at a charge of −1, by 0.22 eV in PBEsol. Its other charges were started only there, and on another site its levels may differ.", "Aligned by the mean electrostatic potential, HSE06's valence-band top lies 0.81 eV below r²SCAN's, and its conduction-band bottom 0.22 eV above r²SCAN's, whose gap is 5.48 eV with the supercell's settings. Unless it is said below, a deep level stays put while those edges move, so its depth changes by that edge's shift.", "At a charge of −1, it has 4 O at 1.72 to 1.81 Å, where Si had 4 O at 1.60 to 1.69 Å. At a charge of 0, with one unpaired electron and 84% of the atoms' spin on two O, it has 4 O at 1.75 Å, where Si had 4 O at 1.60 to 1.69 Å. At a charge of +1, it has 5 O at 1.75 to 1.89 Å, where Si had 4 O at 1.60 to 1.69 Å, and lies 0.5 Å off the site, and 2 O atoms have moved 0.9 to 1.1 Å off their sites, and two O have formed a bond of 1.54 Å.", "At a charge of 0 the defect can capture an electron from the conduction-band bottom, which frees 5.25 eV. The atoms then move, by 2.6 amu^½ Å in mass-weighted distance, and give 1.05 eV to phonons, so the emission peaks at 4.20 eV. Of that relaxation, 0.42 eV is the correction for the cell's size, mostly for the ions' polarisation beyond it. The motion and its forces are only those within the cell. By the forces that set off that motion, the phonons' mean energy is 57 meV, and so the Huang–Rhys factor is 18. That makes the band 0.58 eV wide at half its height in the cold, and 0.64 eV at 300 K. The two states' parabolas cross 4.2 eV up, which is the classical barrier to capture without light. Any error in HSE06's gap passes into these energies. Stiff modes rule the phonons' mean energy, so the Huang–Rhys factor is a lower bound. The electron is taken from its band's edge, though by this method it first traps itself in this crystal, by perhaps 0.17 eV, which would lower the zero-phonon line by as much. In our tests in GaN, this method's emission peaks were 0.15 to 0.9 eV too low.", "O₂ is taken as no richer than at 1000 K and 1 bar, and all else is at 0 K. With the Fermi level less than 3.08 eV below the conduction-band bottom its energy is below zero, so it would form until it had pushed the Fermi level back.", "By this method, the last hole at a charge of +1 is bound hardly more deeply, if at all, than one that traps itself in the perfect crystal, which gains 1.01 eV with its self-interaction avoided. So it may belong or pass to the host, and that charge may not be stable. This Al has no valence electron left to give once the defect's charge is −1, so at +1 the further holes are on the host's atoms. Only the nearest neighbours are listed, so longer bonds may be left out. HSE06 often makes so wide a gap too narrow, by a few tenths of an eV or, in the widest, by over 2 eV, so levels may lie further from one edge or both than is given, and one just inside the true gap may be missed. The edges' error also passes into the formation energies of charged states, and of those with a shallow or localised carrier.", "The remaining notes are on the crystal's structure and ground state.", "The crystal lies 26 meV per atom above another structure of this formula, a measured one (COD 2006166) in space group C2/c."]}, "run_times": {"this_property": ["Our DFT code, r²SCAN single point (40 atoms, 18 k-points): 12 s on 4 vCPUs (AMD EPYC 9R45).", "Our DFT code, HSE06 single point with band energies (40 atoms, 12 k-points, bands at 1 k-point): 93 s on 16 vCPUs (Intel Xeon).", "Our DFT code, r²SCAN single point with band energies (40 atoms, 36 k-points, bands at 4 k-points): 27 s on 4 vCPUs (Intel Xeon 6975P-C).", "Our DFT code, r²SCAN DFPT Γ-point phonons, permittivity and Born charges with their ground state (40 atoms, 18 k-points, further k-points of its own for the field's response): 2.2 min on 16 vCPUs (AMD EPYC).", "pydefect, finite-size charge corrections, 18 runs: 2 to 3 s each on 4 vCPUs, summing to 39 s.", "Its runs, timed or not, include those on the perfect crystal, and any on an element, but not those behind its hull of competing phases."]}}